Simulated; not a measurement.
{"defect": "a vacancy of Ti", "place": "in the electrode's outer plane at interface 1", "stack": "monoclinic HfO₂(010) between TiN(001) electrodes with 7.5 more O per nm²", "series": ["The electrode's outermost Ti site at interface 1, in a stack of monoclinic HfO₂(010) between TiN(001) electrodes with 7.5 more O per nm², by what takes it", "A vacancy of Ti, in a stack of monoclinic HfO₂(010) between TiN(001) electrodes with 7.5 more O per nm², by its depth"], "model": "The clean cell has 304 atoms and an area of 107 Å², with sides of 10.6 and 10.7 Å. It repeats the electrode and the oxide with no vacuum, so it's a shorted capacitor with two interfaces, whose outer planes of metal are 21.9 Å apart. The electrode is 5 atomic planes of rock-salt TiN(001). It's strained by +2.5% and −3.0% in the plane, to fit the oxide, which has r²SCAN's lattice. The oxide has 8 O atoms beyond its formula for each interface. From interface 1 to 2, its planes of 8 cations have 16, 16, 16, 16, 16, 16, 16 and 16 O atoms before, between and after them. The learned potential PET-MAD annealed its faces from 2200 K, with springs that kept the electrode whole and the layers from mixing. r²SCAN took the lowest of 3 such stacks, tried 14 local disturbances on it (none of the last round lowered it by over 0.06 eV), and relaxed its atoms and period. It is one model, and a real interface has many structures.", "method": "Plane-wave PAW DFT, with waves that fade out about a cutoff of 510 eV and end at 561, a shifted 2×2×1 k-mesh and 0.2 eV of Gaussian smearing, extrapolated to none. The meta-GGA r²SCAN relaxed all the atoms. The screened hybrid HSE06, the meta-GGA LAK and the GGA PBEsol are single points on its structures. Each functional's last run had a search for lower electronic states, and a free spin unless a note says otherwise. A hybrid gives the oxide the widest gap of these, and is the least suited to the metal. The learned potential PET-MAD relaxed 28 starts at this site. r²SCAN relaxed 3 of the resulting forms. Before r²SCAN's lowest form was chosen, another learned potential relaxed 64 distortions of the best so far, which gave no new form to try. The lattice is the clean stack's. Every formation energy includes r²SCAN's step to a 4×4×1 mesh, which is +0.18 eV. The oxide's band edges are its bulk's in the same functional, lined up by the potential at its inner atoms. The cell is neutral, so any charge on the defect comes from the electrodes, whose Fermi level sets it. Every value is for this cell's 9.4 × 10¹³ defects per cm², with no correction to a lone defect. Inside the oxide that density favours smaller charges, lowers a positive defect's levels and raises a negative one's. No value has vibrations or temperature.", "known_errors": "Against 10 measured barriers for electrons, in stacks with stoichiometric interfaces, HSE06 was 1.34 eV off on average (42% of their size), mostly too low. That failed our check, as it did no better between like cases than predicting no change. Against 8 measured barriers for electrons, in stacks with oxidised interfaces, HSE06 was 0.80 eV off on average (25% of their size), mostly too low. That failed our check, as it did no better between like cases than predicting no change. A defect's shift of the barrier had the measured sign in 9 of 9 cases in HSE06, as a median over sites, though 7 of those medians were under 0.1 eV. No formation energy or size of a shift was checked. Where this model's barriers differ from a real gate's, a defect inside the oxide can take another charge there, and its energy differs by about its charge times that. In r²SCAN, doubling the cell's area (at one k-point) lowered the formation energies of charged defects inside the oxide by 0.07 to 0.21 eV in HfO₂ (four cases, averaging 3.5% of their mean size) and by 0.4 to 0.5 eV in SiO₂ (three, 23%). It moved two in amorphous Al₂O₃ by −0.1 and +0.7 eV, the second of which had rebuilt the small cell's glass, and two at an interface by up to 0.06 eV. A harder search, from other random starts, agreed within 0.02 eV in 22 of 23 sampled cases, and lowered one O vacancy in a glass by 1.4 eV (23%). Both used only PET-MAD. Further starts from another learned potential lowered 5 of 50 cases by over 0.1 eV, by a median of 0.4 eV (19%) and up to 4.8, and the method says whether this case had those. No search annealed, so a lower form can still be missed, above all in a glass.", "notes": ["In r²SCAN Ti105 has left its site, in the electrode's outer plane at interface 1, for a place 1.8 Å away and 0.8 Å from the electrode's outer plane at interface 1. So the values are of the defect together with that rearrangement.", "In r²SCAN the bonding also changed over 5 Å from the defect (Ti118–O293), which is particular to this model, and the bands' shifts include that dipole.", "The barrier's shift is this form's, and not the defect's in general. In r²SCAN another form, in which no atom has left its site, is 0.84 eV higher, and at this cell's density shifts it by +0.14 eV instead of −0.11.", "In HSE06 the spins of far atoms differ from the clean stack's, which adds noise to that energy."], "conventions": "A formation energy exchanges atoms with hcp Ti. A solid element has its r²SCAN structure and no spin, and a hybrid's energy for a metal is a doubtful zero. Edges and peaks count from the Fermi level, and the near atoms' places from the defect, with z rising through the oxide from interface 1 to 2. The barrier runs from the Fermi level to the oxide's conduction edge. The bands' shift fades towards a far electrode because the two are shorted. The barrier's shift follows that of the bands back to the nearer interface, and a positive one raises the electrode's effective work function.", "the_site_in_the_clean_stack_in_r²SCAN": [{"atom": "Ti104", "bonds_angstrom": ["O 1.93", "N 2.07", "N 2.13", "N 2.16", "N 2.16", "N 2.25"], "bader_charge": 2.07}], "formation_energy_eV": {"HSE06": 4.07, "LAK": 3.7, "r²SCAN": 4.46, "PBEsol": 5.09}, "electron_barrier_of_the_clean_interface_eV": {"HSE06": 2.23, "LAK": 2.04, "r²SCAN": 1.93, "PBEsol": 1.67}, "shift_of_that_barrier_eV": {"HSE06": -0.15, "LAK": -0.12, "r²SCAN": -0.11, "PBEsol": -0.09}, "agreement_of_the_functionals": {"formation_energy": "the same sign in all, with a spread of 1.39 eV, or 32% of its mean size", "shift_of_the_barrier": "the same sign in all, with a spread of 0.06 eV, or 51% of its mean size"}, "relaxed_structure": {"r²SCAN": {"bonds_angstrom": {"O290": {"Ti105": 1.88, "Hf132": 2.02, "Hf133": 2.21}, "N98": {"Ti105": 2.0, "Ti77": 2.01, "Ti115": 2.03, "Ti110": 2.12}, "N97": {"Ti76": 1.92, "Ti103": 1.97, "Ti115": 2.06, "Ti114": 2.16}, "N101": {"Ti105": 1.97, "Ti86": 1.98, "Ti113": 2.08, "Ti112": 2.12}, "N100": {"Ti85": 1.84, "Ti111": 1.95, "Ti112": 2.07}, "N74": {"Ti56": 2.1, "Ti86": 2.1, "Ti76": 2.11, "Ti77": 2.11, "Ti85": 2.11}}, "distances_across_the_vacancy_angstrom": {"N101–N100": {"now": 2.84, "clean": 2.8}, "O290–N98": {"now": 2.86, "clean": 2.85}, "O290–N97": {"now": 3.19, "clean": 2.89}, "N97–N74": {"now": 3.16, "clean": 2.89}, "N98–N74": {"now": 3.03, "clean": 2.9}, "N98–N97": {"now": 3.03, "clean": 2.91}}, "new_bonds_between_host_atoms_angstrom": {"Ti105–O125": 2.27, "Ti105–O290": 1.88}, "broken_bonds_angstrom": {"N75–Ti105": 3.52, "N102–Ti105": 3.56, "Ti105–N106": 3.59, "Ti118–O293": 2.77}, "largest_move_of_a_host_atom_angstrom": {"within 5 Å": 1.76, "beyond": 0.35}, "near_atoms_angstrom": {"Ti105": [-0.99, -0.93, 0.82], "N98": [-1.97, 0.44, -0.26], "O290": [-0.28, 0.3, 2.05], "N101": [-0.06, -2.28, -0.27], "N74": [0.15, -0.07, -2.35], "N97": [0.4, 2.33, -0.32], "N100": [2.34, -0.77, -0.2], "O125": [0.57, -2.01, 2.06], "Ti115": [-1.65, 2.45, -0.12], "Ti77": [-1.92, 0.29, -2.26], "Ti76": [0.46, 2.01, -2.21], "Ti85": [2.19, -0.5, -2.02], "Ti86": [-0.19, -2.13, -2.24], "Ti103": [2.02, 2.21, 0.81], "Ti112": [1.82, -2.58, 0.65], "O121": [2.25, 0.92, 2.16], "O123": [-2.14, -1.76, 2.01], "Hf133": [1.32, -0.56, 3.32], "Hf132": [-1.51, 1.51, 3.1], "Ti110": [-4.01, 0.62, 0.3], "Ti111": [4.17, -0.88, 0.46], "Ti113": [-0.55, -4.29, -0.02], "Ti114": [0.51, 4.41, 0.26], "Ti56": [0.17, -0.08, -4.45]}}}, "other_minima_without_the_electronic_search": {"r²SCAN": [{"eV_higher": 0.84}]}, "electrons": {"HSE06": {"oxide_edges_nearest_the_defect_in_the_clean_stack_eV": {"valence": -3.45, "conduction": 2.23}, "bader_charges": {"O290": -1.3, "N98": -1.62, "N97": -1.58, "N101": -1.58, "N100": -1.46, "N74": -1.75}, "their_changes_from_the_clean_stack": {"O290": 0.01, "N98": 0.07, "N97": 0.1, "N101": 0.09, "N100": 0.14, "N74": 0.08}, "spin_on_the_near_atoms_muB": 0.0, "shift_of_the_oxide's_bands_eV_by_distance_from_that_interface": {"4 Å": -0.14, "8 Å": -0.09, "11 Å": -0.05, "14 Å": -0.01, "17 Å": 0.02}}, "LAK": {"oxide_edges_nearest_the_defect_in_the_clean_stack_eV": {"valence": -2.76, "conduction": 2.04}, "bader_charges": {"O290": -1.29, "N98": -1.62, "N97": -1.58, "N101": -1.58, "N100": -1.45, "N74": -1.76}, "their_changes_from_the_clean_stack": {"O290": 0.01, "N98": 0.08, "N97": 0.11, "N101": 0.11, "N100": 0.15, "N74": 0.09}, "spin_on_the_near_atoms_muB": 0.0, "shift_of_the_oxide's_bands_eV_by_distance_from_that_interface": {"4 Å": -0.12, "8 Å": -0.07, "11 Å": -0.04, "14 Å": -0.01, "17 Å": 0.02}}, "r²SCAN": {"oxide_edges_nearest_the_defect_in_the_clean_stack_eV": {"valence": -2.65, "conduction": 1.93}, "bader_charges": {"O290": -1.27, "N98": -1.57, "N97": -1.53, "N101": -1.53, "N100": -1.41, "N74": -1.7}, "their_changes_from_the_clean_stack": {"O290": 0.01, "N98": 0.07, "N97": 0.1, "N101": 0.1, "N100": 0.14, "N74": 0.08}, "spin_on_the_near_atoms_muB": 0.0, "shift_of_the_oxide's_bands_eV_by_distance_from_that_interface": {"4 Å": -0.11, "8 Å": -0.06, "11 Å": -0.03, "14 Å": 0.0, "17 Å": 0.02}}, "PBEsol": {"oxide_edges_nearest_the_defect_in_the_clean_stack_eV": {"valence": -2.3, "conduction": 1.67}, "bader_charges": {"O290": -1.21, "N98": -1.49, "N97": -1.45, "N101": -1.46, "N100": -1.34, "N74": -1.61}, "their_changes_from_the_clean_stack": {"O290": 0.01, "N98": 0.06, "N97": 0.1, "N101": 0.09, "N100": 0.13, "N74": 0.08}, "spin_on_the_near_atoms_muB": 0.0, "shift_of_the_oxide's_bands_eV_by_distance_from_that_interface": {"4 Å": -0.09, "8 Å": -0.04, "11 Å": -0.02, "14 Å": 0.0, "17 Å": 0.02}}}, "run_times": ["search of the defect's forms with the learned potential PET-MAD (303 atoms): 268 s on 16 vCPUs (AMD EPYC).", "relaxation with r²SCAN, 5 runs (303 to 304 atoms): 142 to 1,097 s each on 16 vCPUs (AMD EPYC, Intel Xeon).", "single point with r²SCAN, 4 runs (303 to 304 atoms): 328 to 2,125 s each on 32 vCPUs (AMD EPYC, AMD EPYC 9755).", "relaxations with a learned potential, and not DFT (303 atoms): 9 s on one shared H100.", "single point with HSE06 (304 atoms): 545 s on one H200.", "run in the DFT code that needed a larger machine (303 atoms): 1,720 s on 60 vCPUs (AMD EPYC).", "single point with HSE06 (303 atoms): 1,369 s on one H100.", "single point with LAK, 2 runs (303 to 304 atoms): 719 to 2,601 s each on 32 vCPUs (AMD EPYC, AMD EPYC 9755).", "single point with PBEsol, 2 runs (303 to 304 atoms): 434 to 1,422 s each on 32 vCPUs (AMD EPYC, AMD EPYC 9755)."]}